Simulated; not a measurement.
{"formula": "Cu3SbS3", "space_group": "P2_12_12_1", "property": "Mössbauer parameters", "of": {"nucleus": "121Sb"}, "method": {"name": "r²SCAN", "program": "dft", "known_error": "In our tests its isomer shifts missed 16 measured ones by 0.5 mm/s on average, and its quadrupole couplings missed 83 measured ones of various elements, three of them Sb's, by 10% in the median."}, "notes": ["The parameters are for atoms at rest. Velocities are for the γ ray of 37.13 keV. The coupling is eQVzz, for the ground level's tabulated quadrupole moment Q of −543 mb (Stone, IAEA, INDC(NDS)-0833, 2021).", "The isomer shift is against InSb, from the density at the nucleus by a straight line that is fitted to the measured shifts of 16 sites. In our tests that line put InSb itself at +0.47 mm/s, and not at zero. How well it ranks similar crystals hasn't been tested.", "Spin–orbit coupling is left out, which can move the gradients at and beside Sb. In our tests it moved some heavy elements' by next to nothing, and Bi's in Bi₂Se₃ by over half.", "The remaining notes are on the crystal's structure and ground state.", "r²SCAN puts Cu's and Ag's filled d levels too high, so such a compound's gap is typically 0.6 to 1.1 eV too narrow, and can close."], "structure": {"cell": {"a": 6.503, "b": 8.031, "c": 10.268}, "sites": [["Cu", "4a", 0.0141, 0.0757, 0.0368], ["Cu", "4a", 0.0578, 0.6692, 0.0935], ["Cu", "4a", 0.1315, 0.8685, 0.4141], ["Sb", "4a", 0.1142, 0.7267, 0.7636], ["S", "4a", 0.1, 0.3164, 0.9263], ["S", "4a", 0.0988, 0.3379, 0.5553], ["S", "4a", 0.123, 0.0498, 0.2472]], "relaxed_in": "r²SCAN", "starting_structure": "a calculated one from the Materials Project"}, "values": {"sites": {"Sb": {"isomer_shift_mm_per_s": -4.65, "quadrupole_coupling_mm_per_s": 10.91, "Vzz_1e21_V_per_m2": -24.9, "asymmetry": 0.08, "Vzz_axis": "at 61° to its shortest bond (to S)"}}}, "ground_state": {"method": "r²SCAN", "program": "dft", "energy_above_hull_meV_per_atom": 39, "magnetic_order": "none"}, "notes_on_the_results": {"notes": ["By Löwdin's projections, Sb's valence shell holds 1.83 s and 2.50 p electrons, of which the p orbital along the axis of Vzz holds 1.02 electrons, and the two across it 0.74 each on average. These counts move charge from anions to cations, so they compare only between sites with like neighbours, and to about 0.03 electron. In our tests such counts followed large changes of a gradient, but not always those of about 10%. In a few test crystals an s electron was worth about −19 mm/s of shift, and a p electron +1."]}, "run_times": {"this_property": ["r²SCAN single point with electric field gradients (28 atoms, 72 k-points): 28 s on 16 vCPUs (AMD EPYC).", "r²SCAN single point (28 atoms, 72 k-points): 38 s on 16 vCPUs (AMD EPYC).", "Together these used 18 vCPU-minutes."]}}